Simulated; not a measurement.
{"material": "amorphous Hf₆₂La₂₂Si₁₆ oxynitride with 19% N", "family": "amorphous high-κ oxides", "design": {"base": "Hf", "second": "La", "second_percent": 22, "third": "Si", "third_percent": 16, "fourth": null, "fourth_percent": 0, "nitrogen": 19}, "nominal_atomic_percent": {"Hf": 22.74, "La": 8.07, "N": 12.03, "O": 51.29, "Si": 5.87}, "method": "One cell of this glass, which learned potentials quenched from the melt and DFT then relaxed. One cell's values scatter about the glass's. Springs kept the hot anions from pairing. So fast a quench leaves more disorder than a real glass has, and the composition may really crystallise or unmix. VASP then calculated the cells in r²SCAN+rVV10 at one k-point, without spin. A cell counts as relaxed if no force is over 0.15 eV/Å. A learned potential proposes how the ions follow a strain or a field, and directions in which it slides are pinned. That can leave one cell's modulus a fifth too high. The moduli are Voigt's averages, an upper bound. Neighbours are counted within 1.32 times the cation's usual distance to its three nearest anions, and their means are over the cations. The mean bond length averages each kind of bond's median. The formation energy is from the elements' crystals and molecules, whose runs had their own cutoff and k-meshes, with no correction. The electrons' responses are plain r²SCAN's. The spectrum is of independent electrons on a finer mesh, with the empty bands raised by HSE06's shift. Tauc's line is fitted where α is 30,000 to 200,000 per cm, and no gap is given where it ends well below the cells' lowest transitions. The index is at 633 nm, from ε∞ in a finite field, with that spectrum's dispersion.", "check_against_measurements": {"summary": "Against measurements on dense films and bulk glasses of oxides and oxynitrides, this method's mean error, and its root-mean-square error in a change, were: density 1% low and 5% (45 cases); Young's modulus 18% low and 21% (29 cases); index 1% high and 3% (34 cases); dielectric constant κ 3% low and 37% (76 cases); Tauc gap 13% low and 23% (31 cases, and 1 with no value). Over amorphous materials of all sorts, they were 1% high and 2% for 50 bond lengths, and 1% high and 13% for 53 coordination numbers. No formation energy or thermal conductivity was compared.", "properties": {"density": {"bar": "met", "least_change_taken_as_resolved": "12%"}, "Young's modulus": {"bar": "missed, with an error in a change of 21% (23% among films), against a bar of 11% and 64% for predicting no change", "least_change_taken_as_resolved": "26%"}, "refractive index": {"bar": "missed, with an error in a change of 4.1% among films, against a bar of 3.5% and 19% for predicting no change", "least_change_taken_as_resolved": "7%"}, "dielectric constant κ": {"bar": "missed, with an error in a change of 37% (45% among films), against a bar of 15% and 90% for predicting no change", "least_change_taken_as_resolved": "57%"}, "Tauc gap": {"bar": "missed, with an error in a change of 23%, against a bar of 9% and 39% for predicting no change", "least_change_taken_as_resolved": "26%"}, "mean bond length": {"bar": "missed, with an error in a change of 2.7% among films, against a bar of 2% and 22% for predicting no change", "least_change_taken_as_resolved": "4%"}, "mean coordination number": {"bar": "missed, with an error in a change of 13% (15% among films), against a bar of 10% and 69% for predicting no change", "least_change_taken_as_resolved": "17%"}}}, "atoms_in_the_cell": {"Hf": 23, "La": 8, "N": 12, "O": 52, "Si": 6}, "density_g_per_cm3": 7.762, "youngs_modulus_gpa": 107.967, "mean_coordination": 5.811, "mean_bond_length_angstrom": 2.163, "formation_energy_ev_per_atom": -3.223, "static_dielectric_constant": 17.631, "refractive_index": 2.111, "tauc_gap_ev": 4.263, "bulk_modulus_gpa": 97.711, "shear_modulus_gpa": 41.026, "electronic_dielectric_constant": 4.291, "hse06_gap_between_levels_at_gamma_ev": 4.097, "failures": [], "structure_from_the_learned_potential": {"cubic_cell_side_angstrom": 11.112, "positions_angstrom": {"Hf": [[10.684, 7.436, 1.737], [0.924, 6.328, 7.288], [3.279, 1.344, 9.825], [0.558, 8.462, 9.835], [8.884, 8.763, 6.994], [3.794, 4.584, 10.128], [10.991, 1.03, 10.718], [8.739, 2.771, 4.561], [6.122, 1.144, 6.555], [5.524, 3.011, 1.28], [7.502, 0.584, 1.232], [4.019, 7.473, 8.856], [2.839, 3.091, 7.087], [10.962, 4.26, 9.865], [1.588, 10.843, 1.847], [8.985, 9.901, 9.836], [3.601, 6.387, 5.701], [8.782, 6.699, 10.419], [0.952, 5.725, 4.053], [8.816, 6.042, 4.406], [0.225, 8.697, 5.031], [8.812, 3.871, 1.414], [9.822, 11.006, 3.277]], "La": [[1.918, 3.351, 1.562], [4.089, 1.279, 3.898], [8.091, 2.515, 9.218], [3.405, 9.747, 6.361], [6.879, 9.007, 4.248], [5.311, 5.704, 2.961], [6.582, 5.262, 7.118], [0.106, 0.846, 7.128]], "N": [[4.494, 7.825, 6.957], [1.772, 1.303, 3.041], [10.629, 5.459, 5.793], [10.451, 7.173, 3.719], [11.044, 10.358, 9.553], [5.141, 8.894, 9.961], [1.692, 2.132, 5.731], [1.666, 7.307, 5.463], [2.732, 5.237, 7.142], [9.875, 8.327, 11.04], [1.864, 0.843, 0.157], [1.17, 6.132, 1.786]], "O": [[4.3, 3.27, 2.848], [0.825, 3.691, 3.669], [0.342, 4.279, 7.864], [7.445, 1.366, 5.084], [5.263, 10.763, 5.258], [8.888, 4.546, 10.472], [1.183, 10.26, 5.822], [4.054, 3.054, 8.801], [10.522, 1.47, 4.404], [3.585, 7.443, 1.769], [8.096, 10.301, 2.638], [4.435, 2.135, 6.158], [1.757, 4.167, 10.391], [6.708, 2.784, 7.53], [7.927, 7.36, 5.926], [1.973, 7.927, 8.441], [7.282, 9.917, 0.023], [2.894, 6.526, 10.571], [9.736, 2.79, 6.402], [7.336, 2.522, 0.346], [1.917, 1.727, 8.358], [4.618, 8.184, 3.982], [9.393, 6.01, 1.219], [7.005, 7.246, 0.066], [6.964, 4.164, 2.229], [3.834, 2.726, 0.15], [9.398, 9.747, 5.078], [9.423, 4.327, 3.289], [10.702, 3.071, 0.595], [5.77, 1.073, 2.037], [6.17, 10.787, 7.995], [3.36, 10.066, 2.56], [10.454, 2.335, 9.21], [5.203, 0.592, 10.266], [5.042, 5.771, 9.03], [7.889, 4.432, 5.297], [8.369, 8.077, 8.832], [1.474, 8.458, 0.564], [0.272, 9.598, 3.098], [8.902, 10.578, 7.881], [3.624, 10.675, 8.608], [7.359, 6.954, 3.378], [10.71, 8.15, 7.039], [8.708, 1.767, 2.528], [5.632, 8.915, 1.686], [8.883, 4.75, 7.938], [10.925, 6.397, 9.415], [2.952, 5.558, 3.917], [5.322, 5.442, 5.291], [4.878, 4.901, 0.645], [8.868, 0.65, 10.667], [10.673, 0.159, 1.448]], "Si": [[5.15, 10.454, 9.231], [4.224, 8.723, 2.514], [10.069, 4.315, 6.905], [6.229, 8.658, 0.138], [0.96, 2.169, 4.27], [2.299, 7.009, 0.892]]}}, "structure_relaxed_by_dft": {"cubic_cell_side_angstrom": 11.095, "positions_angstrom": {"Hf": [[10.673, 7.448, 1.724], [0.914, 6.325, 7.289], [3.274, 1.332, 9.812], [0.57, 8.48, 9.813], [8.868, 8.755, 6.969], [3.797, 4.568, 10.115], [10.973, 1.062, 10.709], [8.71, 2.771, 4.539], [6.112, 1.138, 6.55], [5.508, 2.989, 1.301], [7.481, 0.585, 1.217], [4.029, 7.441, 8.853], [2.818, 3.073, 7.089], [10.947, 4.267, 9.853], [1.573, 10.814, 1.843], [8.968, 9.911, 9.802], [3.597, 6.361, 5.688], [8.788, 6.691, 10.379], [0.958, 5.715, 4.031], [8.805, 6.038, 4.39], [0.225, 8.689, 5.022], [8.803, 3.872, 1.411], [9.801, 10.993, 3.267]], "La": [[1.941, 3.336, 1.568], [4.083, 1.266, 3.909], [8.067, 2.548, 9.195], [3.391, 9.698, 6.362], [6.876, 9.002, 4.217], [5.31, 5.693, 2.95], [6.577, 5.302, 7.096], [0.079, 0.84, 7.132]], "N": [[4.515, 7.777, 6.955], [1.764, 1.291, 3.044], [10.596, 5.468, 5.782], [10.443, 7.165, 3.708], [11.029, 10.373, 9.523], [5.14, 8.865, 9.952], [1.667, 2.133, 5.736], [1.665, 7.291, 5.465], [2.725, 5.222, 7.144], [9.872, 8.342, 11.003], [1.861, 0.87, 0.17], [1.17, 6.112, 1.764]], "O": [[4.256, 3.254, 2.849], [0.823, 3.684, 3.672], [0.328, 4.283, 7.851], [7.417, 1.369, 5.064], [5.264, 10.718, 5.272], [8.876, 4.541, 10.458], [1.196, 10.246, 5.804], [4.041, 3.033, 8.789], [10.494, 1.473, 4.394], [3.589, 7.425, 1.752], [8.082, 10.288, 2.619], [4.407, 2.098, 6.159], [1.759, 4.149, 10.363], [6.683, 2.791, 7.512], [7.904, 7.348, 5.904], [1.991, 7.918, 8.434], [7.285, 9.896, 0.024], [2.893, 6.502, 10.543], [9.704, 2.789, 6.391], [7.303, 2.529, 0.339], [1.898, 1.706, 8.356], [4.604, 8.151, 3.984], [9.398, 6.006, 1.203], [7.014, 7.224, 0.065], [6.951, 4.13, 2.263], [3.847, 2.718, 0.145], [9.379, 9.731, 5.064], [9.415, 4.331, 3.278], [10.68, 3.076, 0.606], [5.761, 1.073, 2.067], [6.188, 10.8, 8.024], [3.346, 10.041, 2.558], [10.428, 2.352, 9.187], [5.191, 0.573, 10.305], [5.066, 5.741, 9.031], [7.884, 4.433, 5.291], [8.362, 8.072, 8.809], [1.492, 8.462, 0.559], [0.271, 9.586, 3.088], [8.899, 10.581, 7.837], [3.632, 10.649, 8.603], [7.349, 6.95, 3.354], [10.695, 8.135, 7.025], [8.695, 1.766, 2.512], [5.635, 8.898, 1.694], [8.851, 4.759, 7.93], [10.917, 6.392, 9.395], [2.952, 5.557, 3.882], [5.298, 5.381, 5.278], [4.85, 4.895, 0.675], [8.854, 0.669, 10.649], [10.655, 0.159, 1.437]], "Si": [[5.156, 10.432, 9.245], [4.22, 8.701, 2.513], [10.036, 4.318, 6.886], [6.235, 8.634, 0.144], [0.948, 2.157, 4.266], [2.296, 6.998, 0.878]]}}, "run_times": ["melt and quench on the learned potential PET-MAD-S 1.6 (with VASP's single points, to correct its pressure), 6 runs (98 to 101 atoms): 7,176 to 8,867 s each on 4 vCPUs (AMD EPYC).", "r²SCAN+rVV10 relaxation in VASP, 6 runs (98 to 101 atoms): 547 to 1,857 s each on 16 vCPUs (AMD EPYC).", "r²SCAN response to a field in VASP, 4 runs (98 to 101 atoms): 2,549 to 3,734 s each on 16 vCPUs (AMD EPYC).", "r²SCAN+rVV10 force constants in VASP, 4 runs (98 to 101 atoms): 803 to 2,036 s each on 16 vCPUs (AMD EPYC).", "r²SCAN+rVV10 elastic constants in VASP, 6 runs (98 to 101 atoms): 1,294 to 6,812 s each on 16 vCPUs (AMD EPYC, Intel Xeon).", "HSE06 levels in VASP, 4 runs (98 to 101 atoms): 208 to 541 s each on 16 vCPUs (AMD EPYC, Intel Xeon).", "r²SCAN optical spectrum in VASP, 4 runs (98 to 101 atoms): 842 to 1,251 s each on 16 vCPUs (AMD EPYC)."]}